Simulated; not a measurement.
{"material": "amorphous SiO₂/largely crystalline HfO₂ with an oxide layer of 75% Pr and 25% Ba", "family": "dipole layers between amorphous silica and largely crystalline hafnia", "design": {"dopant": "Ba", "codopant": "Pr", "share": 75}, "added_cations_1e14_per_cm2": {"Ba": 1.81, "Pr": 5.44}, "method": "Learned potentials made this structure. NEP89 quenched the two films, and PET-MAD relaxed them, and then, with every mass set to 25 u, melted the middle of the stack at 5000 K, held it at 3200 K for 4.5 ps, cooled it to 1400 K in 9 ps and then to 100 K, and relaxed it. r²SCAN in our DFT code at 500 eV (PAW, Γ point, dipole correction) then relaxed it for up to 12 steps, towards 0.12 eV/Å. Atoms tagged 0 stayed where the potentials put them, and those tagged 2 moved as one body. The undoped stacks' and crystalline oxides' values were calculated beforehand in our DFT code, with the same PAW files. A threshold shift is the vacuum step of a blank, which is the same stack with a layer of HfO₂, less this stack's. The learned potential is poor for open 4f shells, so it melted La in place of Pr, and only the DFT relaxation tells the two apart. There Pr is trivalent, with its 4f electrons held in the core, so their levels are left out of the gap.", "check_against_measurements": "This method missed its check: for six elements, differences between mean shifts were 0.32 V off, where 0.25 was allowed and predicting no change gives 0.44. That supports a large change's direction, and not its size. The other quantities are unchecked. No measured shift was compared for Ba. No measured shift was compared for Pr.", "limits": "There is no silicon channel, gate metal or fixed charge, and the layer was put at the interface by hand. The potentials have no explicit long-range electrostatics. PET-MAD's energies favour large dipoles more than r²SCAN's do, so it probably exaggerates differences between layers. The slab's free faces can set its gap. The melt's height is fixed by an assumed volume for each oxide, which the added thickness mostly repeats.", "note": "This is one small glass. Its step scatters from glass to glass by 0.6 to 1.2 V, depending on the layer, so only the mean of many is a prediction. A state's shares are as our DFT code divides it among the atoms, and another division would give other shares.", "caution": "Some of these results are doubtful; see the notes after them.", "zero_of_the_shifts": "The blank only adds HfO₂ to HfO₂, which should shift nothing, yet its vacuum step lies 0.26 ± 0.05 V from that of the stack with no layer, for an unknown cause. So the zero of these shifts is unsure by about that much, and those from the blank were mostly more negative than the measured ones.", "threshold_shift_of_all_cells_V": {"mean": -0.905, "standard_error": 0.081, "cells": 128, "mean_from_the_stack_with_no_layer": -0.641}, "r2SCAN": {"vacuum_step_hafnia_less_silica_eV": -0.549, "slab_gap_eV": 4.29, "highest_filled_state_shares": {"O": 0.95, "Si": 0.0, "Hf": 0.03, "Pr": 0.02, "Ba": 0.0}, "lowest_empty_state_shares": {"O": 0.41, "Si": 0.01, "Hf": 0.56, "Pr": 0.01, "Ba": 0.0}, "threshold_shift_V": -1.309, "largest_force_left_eV_per_angstrom": 0.112, "dopants": {"Ba": {"effective_coordination_number": 6.74, "oxygen_bond_angstrom": 2.778, "share_of_its_oxygens_on_Si": 0.73, "share_of_its_oxygens_on_Hf": 0.4}, "Pr": {"effective_coordination_number": 4.84, "oxygen_bond_angstrom": 2.37, "share_of_its_oxygens_on_Si": 0.57, "share_of_its_oxygens_on_Hf": 0.48}}, "Si_O_Si_bridges": 41, "oxygens_on_one_Si": 14, "O_O_bonds": 0}, "structure_from_the_learned_potentials": {"cell_angstrom": [10.5, 10.5, 30.0], "elements": "O O Si O Si O O O O O Si Si O O O O O O O Si O O Si O O O O O Si O O O O Si O Si O Si O O Si O O O Si O O O Si O Si Si Si Si Si O O O O O O O O O Si Si Si Si O Si O Si Hf O O O Hf Hf O O O O O O Hf Hf O O O O O O O O O O O O O O O Hf Hf O O Hf Hf O O Hf Hf O O O Hf O O Hf Hf Hf O Hf O O O O O Hf O O Hf Hf O Hf O O O O Hf Hf O O Hf Hf O Pr Pr O Ba O O O O O Pr O O Pr O O Ba Pr Pr", "tags": "0001001101111000001110110011010100000101011001001011111111001111100000001122122121212221211112212222221121111222212211221121211222112111121211121111111111111111111", "positions_angstrom": [[3.497, 2.172, 6.44], [4.709, 10.22, 8.767], [0.591, 2.062, 8.802], [7.462, 2.585, 9.333], [2.102, 1.363, 6.45], [1.678, 7.81, 5.342], [0.871, 2.071, 10.361], [4.786, 1.2, 17.044], [9.574, 1.588, 8.458], [8.496, 0.625, 10.747], [7.045, 4.055, 9.89], [7.864, 2.443, 14.327], [5.66, 3.702, 10.708], [1.025, 2.388, 5.785], [9.637, 4.157, 6.533], [4.038, 8.484, 5.994], [7.383, 0.137, 8.409], [5.687, 0.768, 6.6], [4.954, 8.342, 10.78], [5.865, 2.354, 16.625], [0.081, 6.024, 10.324], [10.448, 8.305, 9.075], [5.008, 2.257, 10.343], [0.899, 6.472, 13.306], [1.365, 6.654, 7.723], [8.922, 6.267, 8.154], [8.399, 7.678, 10.452], [2.541, 8.224, 9.878], [2.509, 8.99, 6.1], [9.102, 7.596, 13.008], [2.26, 10.498, 5.575], [5.868, 1.081, 11.154], [4.19, 7.248, 8.371], [8.236, 1.189, 9.277], [9.948, 6.637, 5.807], [6.011, 10.142, 7.741], [7.526, 5.428, 6.113], [4.116, 8.627, 9.454], [5.747, 3.474, 6.515], [4.543, 7.972, 13.475], [4.978, 2.168, 7.054], [9.056, 2.221, 15.434], [1.542, 3.617, 12.232], [4.911, 2.234, 8.698], [9.001, 5.64, 6.662], [8.191, 4.711, 10.733], [5.216, 6.1, 6.475], [1.629, 1.094, 7.999], [1.988, 2.219, 11.562], [0.963, 3.523, 8.162], [5.022, 7.293, 12.106], [9.546, 6.968, 9.523], [7.879, 7.951, 11.965], [1.637, 0.062, 13.68], [0.093, 7.788, 13.821], [4.092, 6.003, 11.9], [8.161, 3.92, 13.776], [2.102, 0.79, 12.286], [6.573, 4.87, 8.568], [2.074, 9.091, 7.653], [7.24, 9.45, 12.234], [3.462, 2.408, 10.834], [7.755, 1.338, 13.12], [2.873, 10.19, 14.604], [7.289, 0.525, 11.826], [6.244, 4.941, 6.961], [4.938, 7.596, 7.003], [1.471, 7.997, 8.648], [6.199, 8.6, 7.275], [1.042, 6.544, 6.124], [1.518, 5.007, 5.84], [0.704, 3.779, 6.56], [9.731, 9.251, 20.53], [0.119, 4.493, 16.218], [6.22, 6.572, 22.843], [9.72, 4.049, 22.653], [6.333, 3.932, 20.556], [7.97, 5.456, 23.135], [7.966, 9.335, 24.588], [8.002, 0.054, 21.003], [6.22, 4.047, 22.651], [0.688, 1.17, 14.384], [2.72, 6.571, 22.844], [8.503, 7.578, 17.702], [4.469, 5.457, 23.135], [0.968, 0.209, 23.12], [7.973, 6.896, 24.655], [6.814, 4.868, 18.823], [9.719, 1.328, 22.835], [4.495, 4.811, 20.866], [7.998, 5.28, 21.065], [8.068, 2.782, 20.802], [7.222, 2.05, 17.56], [4.467, 9.336, 24.592], [4.47, 6.896, 24.658], [0.914, 5.232, 21.059], [6.217, 9.3, 22.639], [4.468, 4.082, 24.604], [9.72, 6.574, 22.833], [4.467, 1.641, 24.649], [9.72, 9.302, 22.637], [6.22, 8.046, 24.225], [6.821, 8.687, 17.428], [1.145, 1.672, 17.23], [2.72, 9.297, 22.638], [7.988, 6.482, 19.354], [9.776, 3.97, 20.493], [0.919, 2.782, 20.567], [5.849, 2.15, 19.79], [0.968, 5.457, 23.134], [9.72, 8.044, 24.22], [0.97, 4.083, 24.606], [0.969, 1.64, 24.651], [5.276, 7.95, 16.526], [2.72, 8.046, 24.226], [2.718, 1.323, 22.833], [3.028, 2.385, 19.395], [4.364, 0.97, 19.047], [9.719, 2.79, 24.233], [6.219, 2.789, 24.231], [4.156, 7.925, 20.469], [0.998, 1.337, 19.177], [7.968, 4.082, 24.607], [0.932, 0.016, 20.992], [2.718, 4.047, 22.65], [4.489, 10.428, 20.909], [9.57, 2.564, 18.843], [4.468, 0.207, 23.119], [0.964, 6.895, 24.655], [6.219, 1.324, 22.837], [7.912, 1.344, 19.412], [2.554, 4.164, 20.424], [7.969, 1.64, 24.653], [2.532, 9.038, 20.512], [5.431, 3.893, 16.766], [2.51, 5.254, 18.784], [0.818, 8.117, 19.906], [0.968, 9.335, 24.591], [1.005, 2.768, 15.61], [7.969, 0.21, 23.12], [8.078, 8.045, 20.621], [6.163, 7.394, 19.057], [5.951, 8.848, 20.56], [2.719, 2.789, 24.229], [6.409, 2.16, 15.079], [2.966, 5.645, 14.154], [8.532, 3.974, 17.045], [2.605, 10.306, 18.944], [9.74, 10.216, 16.125], [6.631, 6.957, 12.225], [2.808, 6.43, 16.282], [0.683, 9.247, 13.348], [9.604, 5.271, 18.877], [9.658, 0.022, 18.938], [5.029, 9.691, 14.885], [7.212, 9.825, 15.911], [10.465, 7.773, 15.418], [4.534, 5.861, 17.77], [6.291, 10.07, 18.91], [2.61, 3.6, 15.012], [2.625, 5.138, 10.088], [9.766, 4.869, 12.331], [0.841, 6.445, 17.402]]}, "structure_after_r2SCAN": {"cell_angstrom": [10.5, 10.5, 30.0], "elements": "O O Si O Si O O O O O Si Si O O O O O O O Si O O Si O O O O O Si O O O O Si O Si O Si O O Si O O O Si O O O Si O Si Si Si Si Si O O O O O O O O O Si Si Si Si O Si O Si Hf O O O Hf Hf O O O O O O Hf Hf O O O O O O O O O O O O O O O Hf Hf O O Hf Hf O O Hf Hf O O O Hf O O Hf Hf Hf O Hf O O O O O Hf O O Hf Hf O Hf O O O O Hf Hf O O Hf Hf O Pr Pr O Ba O O O O O Pr O O Pr O O Ba Pr Pr", "tags": "0001001101111000001110110011010100000101011001001011111111001111100000001122122121212221211112212222221121111222212211221121211222112111121211121111111111111111111", "positions_angstrom": [[3.497, 2.172, 6.44], [4.709, 10.22, 8.767], [0.591, 2.062, 8.802], [7.453, 2.586, 9.293], [2.102, 1.363, 6.45], [1.678, 7.81, 5.342], [0.863, 2.009, 10.358], [4.225, 1.733, 16.925], [9.574, 1.588, 8.458], [8.459, 0.727, 10.796], [7.048, 4.044, 9.884], [7.541, 2.578, 14.268], [5.661, 3.683, 10.71], [1.025, 2.388, 5.785], [9.637, 4.157, 6.533], [4.038, 8.484, 5.994], [7.383, 0.137, 8.409], [5.687, 0.768, 6.6], [4.954, 8.351, 10.737], [5.362, 2.795, 16.447], [0.091, 6.053, 10.309], [10.448, 8.305, 9.075], [4.991, 2.245, 10.34], [0.814, 6.559, 13.352], [1.365, 6.654, 7.723], [8.922, 6.267, 8.154], [8.329, 7.659, 10.383], [2.54, 8.244, 9.868], [2.509, 8.99, 6.1], [9.006, 7.49, 12.905], [2.26, 10.498, 5.575], [5.82, 1.044, 11.114], [4.19, 7.248, 8.371], [8.236, 1.189, 9.277], [9.948, 6.637, 5.807], [6.011, 10.142, 7.741], [7.526, 5.428, 6.113], [4.106, 8.643, 9.432], [5.747, 3.474, 6.515], [4.454, 8.201, 13.367], [4.978, 2.168, 7.054], [8.583, 2.396, 15.52], [1.555, 3.796, 12.01], [4.911, 2.234, 8.698], [9.001, 5.64, 6.662], [8.198, 4.73, 10.686], [5.216, 6.1, 6.475], [1.629, 1.094, 7.999], [1.955, 2.296, 11.551], [0.963, 3.523, 8.162], [4.936, 7.366, 12.102], [9.535, 6.975, 9.514], [7.79, 7.918, 11.892], [1.192, 0.19, 13.707], [-0.063, 7.877, 13.732], [3.995, 6.073, 11.942], [8.08, 3.907, 13.553], [1.964, 0.99, 12.481], [6.573, 4.87, 8.568], [2.074, 9.091, 7.653], [7.253, 9.44, 12.162], [3.448, 2.36, 10.846], [7.463, 1.306, 13.217], [2.253, 10.293, 14.816], [7.226, 0.525, 11.842], [6.244, 4.941, 6.961], [4.938, 7.596, 7.003], [1.471, 7.997, 8.648], [6.199, 8.6, 7.275], [1.042, 6.544, 6.124], [1.518, 5.007, 5.84], [0.704, 3.779, 6.56], [9.148, 9.752, 20.48], [-0.418, 4.691, 16.132], [5.618, 7.117, 22.772], [9.118, 4.594, 22.583], [5.757, 4.449, 20.485], [7.367, 6.001, 23.065], [7.363, 9.88, 24.518], [7.368, 0.56, 20.941], [5.617, 4.592, 22.581], [0.072, 1.213, 14.269], [2.117, 7.116, 22.774], [7.874, 8.118, 17.587], [3.867, 6.002, 23.064], [0.366, 0.754, 23.05], [7.37, 7.442, 24.585], [6.257, 5.342, 18.704], [9.116, 1.873, 22.764], [3.917, 5.305, 20.78], [7.405, 5.816, 20.97], [7.477, 3.297, 20.728], [6.641, 2.497, 17.472], [3.864, 9.881, 24.522], [3.867, 7.441, 24.588], [0.321, 5.746, 20.976], [5.614, 9.844, 22.569], [3.865, 4.628, 24.534], [9.117, 7.119, 22.763], [3.865, 2.186, 24.579], [9.117, 9.847, 22.567], [5.618, 8.591, 24.155], [6.17, 9.187, 17.4], [0.545, 1.88, 17.172], [2.117, 9.842, 22.568], [7.428, 6.988, 19.239], [9.194, 4.493, 20.413], [0.327, 3.304, 20.484], [5.248, 2.688, 19.698], [0.366, 6.002, 23.063], [9.117, 8.589, 24.15], [0.368, 4.628, 24.535], [0.366, 2.185, 24.581], [4.636, 8.382, 16.524], [2.117, 8.59, 24.156], [2.116, 1.868, 22.763], [2.424, 2.893, 19.301], [3.781, 1.493, 18.943], [9.117, 3.335, 24.163], [5.616, 3.334, 24.161], [3.59, 8.45, 20.467], [0.416, 1.801, 19.143], [7.365, 4.627, 24.537], [0.343, 0.561, 20.923], [2.115, 4.592, 22.58], [3.906, 10.972, 20.841], [8.98, 3.056, 18.776], [3.865, 0.752, 23.049], [0.362, 7.44, 24.585], [5.616, 1.869, 22.767], [7.314, 1.838, 19.352], [1.97, 4.671, 20.359], [7.366, 2.185, 24.583], [1.967, 9.555, 20.469], [4.974, 4.367, 16.484], [2.015, 5.763, 18.723], [0.24, 8.643, 19.94], [0.365, 9.88, 24.521], [0.292, 2.856, 15.528], [7.366, 0.755, 23.05], [7.519, 8.547, 20.517], [5.581, 7.874, 19.025], [5.372, 9.376, 20.518], [2.116, 3.334, 24.159], [6.01, 2.574, 14.925], [2.79, 5.468, 14.067], [7.971, 4.354, 17.012], [2.052, 10.802, 18.896], [9.202, 10.305, 16.153], [6.527, 6.966, 12.209], [2.464, 6.449, 16.055], [0.437, 9.324, 13.144], [9.034, 5.759, 18.739], [9.042, 0.501, 18.887], [4.467, 9.922, 14.776], [6.593, 10.244, 15.855], [10.165, 7.985, 15.311], [4.072, 6.272, 17.709], [5.672, 10.589, 18.85], [1.898, 3.552, 14.767], [2.703, 5.167, 10.016], [9.784, 4.935, 12.288], [0.446, 6.565, 17.116]]}, "notes_on_the_results": {"known_limit": "Where our DFT code holds a lanthanide's 4f shell in the core, it uses pslibrary's PAW files with an added f projector. That projector was set by agreement with VASP, so a repeat in VASP isn't wholly independent. "}, "run_times": ["melt and quench of 2 cells with the learned potential PET-MAD, 64 runs (163 atoms): 4,009 to 5,451 s each on 4 vCPUs (AMD EPYC).", "r²SCAN relaxation in our DFT code, 128 runs (163 atoms): 138 to 1,197 s each on 16 vCPUs (AMD EPYC, Intel Xeon).", "HSE06 single point in our DFT code, 4 runs (163 atoms): 580 to 788 s each on 16 vCPUs (AMD EPYC)."]}